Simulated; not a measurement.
{"formula": "Mg2FeI6", "space_group": "C2/m", "property": "effective masses", "method": {"name": "r²SCAN+U+rVV10 without spin–orbit coupling or phonons, as the bare bands' conductivity masses, averaged over each edge's carriers at 300 K", "program": "The DFT code and BoltzTraP2 26.3.1"}, "notes": ["The layers lie in the ab plane.", "A carrier's mass is the harmonic mean over directions.", "The distance to the next band is the least at one k-point, among the states within 0.1 eV of the edge.", "The masses are averaged over magnetic domains.", "Spin–orbit coupling on its heavy atoms can change the masses markedly.", "The moments are held in their order, which a real crystal may have lost at 300 K. Another order, even of nearly the same energy, can halve or double a heavy mass.", "Values are capped at 50 mₑ. A heavier mass is only rough, and the interpolation's noise can make it far too light.", "These masses can depend strongly on the U, and with the same U two codes differed by a quarter in one of our tests. Real carriers in such a crystal may hop as small polarons, which are left out.", "The remaining notes are on the crystal's structure and ground state.", "In our tests on five chlorides and bromides, the gap in r²SCAN with a U was up to 1.5 eV too narrow.", "With spin–orbit coupling a gap in r²SCAN+U+rVV10 is usually too narrow, so it needn't be nearer the real one than the gap without.", "r²SCAN+U+rVV10 can choose the wrong magnetic order, or give one to a crystal that really has none.", "With a U, an order of the d orbitals can distort a crystal far more than it really does."], "caution": "Some of these results are doubtful; see the notes after them.", "values": {"electron_mass_mₑ": "over 50", "electron_masses_by_direction_mₑ": {"at 11° from the normal to the ab plane": "over 50", "along b": "over 50", "at 11° from a": "over 50"}, "electron_mass_within_layers_mₑ": "over 50", "electron_density_of_states_mass_mₑ": 14, "effective_density_of_conduction_states_at_300_K_per_cm3": 1.3e+21, "distance_to_the_next_conduction_band_of_its_spin_eV": 0.25, "hole_mass_mₑ": 2.2, "hole_masses_by_direction_mₑ": {"at 7° from a": 1.5, "along b": 2.8, "at 7° from the normal to the ab plane": 3.1}, "hole_mass_within_layers_mₑ": 2.0, "hole_density_of_states_mass_mₑ": 4.2, "effective_density_of_valence_states_at_300_K_per_cm3": 2.1e+20, "distance_to_the_next_valence_band_of_its_spin_eV": 0.0}, "structure": {"cell": {"a": 7.162, "b": 12.336, "c": 6.855, "beta": 90.06}, "sites": [["Mg", "4g", 0, 0.3337, 0], ["Fe", "2a", 0, 0, 0], ["I", "4i", 0.3291, 0, 0.7586], ["I", "8j", 0.1643, 0.1639, 0.2414]], "relaxed_in": "r²SCAN+U+rVV10 (U = 2.5 eV on Fe)", "starting_structure": "a calculated one from the Alexandria database"}, "ground_state": {"method": "r²SCAN+U+rVV10", "program": "dft", "energy_above_hull_meV_per_atom": 2, "magnetic_order": "antiferromagnetic"}, "notes_on_the_results": {"notes": ["Electrons: 79 mₑ at 11° from the normal to the ab plane, 80 along b and 160 at 11° from a, with a harmonic mean of 96. Within the layers the mass runs from 80 mₑ along b to 160 along a, with a harmonic mean of 110. Their density-of-states mass, with all bands and valleys, is 14.1 mₑ. At the edge's own wavevector, the next band of its spin lies 0.28 eV higher. Among the states within 0.1 eV of the edge, that vertical distance falls to about 0.25 eV.", "The magnetic cell is twice as large as the crystal's primitive cell. That folds the bands, so the next band can be the same one, brought from another wavevector.", "A check of the slopes at some points suggests that the interpolation makes the holes about 12% too heavy.", "The remaining notes are on the crystal's structure and ground state.", "The crystal's structure is within 0.1 Å of space group P-31m.", "The crystal's relaxation began in space group P-31m with 9 atoms in the primitive cell, and didn't keep that symmetry.", "The ground state's band edges weren't searched for again with spin–orbit coupling, so its gap with that may be too wide."], "on_the_method": {"known_error": "We have no test on magnets or on bands as narrow as its electrons', whose masses depend strongly on the functional and the U, and whose real carriers often hop as small polarons."}}, "run_times": {"this_property": ["r²SCAN+U+rVV10 single point with band energies, 7 runs (18 atoms, 80 k-points, spin-polarised): from 61 s (bands at 1 k-point) to 4.8 min (bands at 320 k-points) on 16 vCPUs, summing to 17 min.", "BoltzTraP2, band interpolation and Boltzmann transport (18 atoms, 20 bands, 679 irreducible k-points): 36 s on 4 vCPUs (Intel Xeon).", "Together these used 4.5 vCPU-hours."]}}